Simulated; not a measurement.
{"formula": "RuPSe", "space_group": "P2_1/c", "property": "point defect", "of": {"defect": "O on Se's site"}, "method": {"name": "HSE06 supercell at one k-point, with the atoms held where r²SCAN left them after a search in PBEsol, and corrected for its size", "program": "VASP 6.6.1, with our DFT code for the band gap and the permittivities, and pydefect 0.10.1 for the correction"}, "notes": ["Charges from +2 to −2 were calculated, in a supercell of 72 atoms whose images lie 11.2 Å apart. There, at one mean-value k-point, away from Γ, VASP relaxed 17 defect structures with PBEsol, and then, with r²SCAN, the best at each charge that the defect held. A relaxation stops, often at its first step in the second functional, once it is predicted to gain under 4 meV more in the first or 8 meV in the second, and that gain is counted. One that runs out of steps may have up to 50 meV left. The size correction (after Kumagai and Oba) uses a static permittivity of 26 to 27 by axis.", "An electron that might trap itself beside it wasn't sought. Only the nearest neighbours are listed, so longer bonds may be left out."], "caution": "Some of these results are doubtful; see the notes after them.", "structure": {"cell": {"a": 5.937, "b": 5.948, "c": 6.016, "beta": 112.01}, "sites": [["Ru", "4e", 0.2355, 0.0098, 0.2102], ["P", "4e", 0.3553, 0.1282, 0.6203], ["Se", "4e", 0.1657, 0.6234, 0.308]], "relaxed_in": "r²SCAN", "starting_structure": "a calculated one from the Materials Project"}, "values": {"host_band_gap_eV": 0.82, "stable_charges": [2, 0, -1, -2], "further_charges_may_be_stable": true, "transition_levels": [{"charges": "+2/0", "above_valence_band_eV": 0.2, "below_conduction_band_eV": 0.62}, {"charges": "0/-1", "above_valence_band_eV": 0.35, "below_conduction_band_eV": 0.47}, {"charges": "-1/-2", "above_valence_band_eV": 0.62, "below_conduction_band_eV": 0.2}]}, "ground_state": {"method": "r²SCAN", "program": "our DFT code", "energy_above_hull_meV_per_atom": 157, "magnetic_order": "none"}, "notes_on_the_results": {"notes": ["VASP then ran HSE06 on five of the defect's structures and on the perfect cell, with the atoms held. Those are the states that were stable in r²SCAN or might become so, and the hybrid hasn't tested any other charge. The valence-band top is the perfect cell's highest level, moved by r²SCAN's step from its k-point to the true top, and the gap of 0.8 eV is HSE06's by our DFT code.", "As the Fermi level rises through the gap, the defect's charge goes from +2 to 0, then −1, then −2. (+2/0) lies 0.20 eV above the valence-band top and 0.62 eV below the conduction-band bottom. It takes more than one electron at once, but there the charge +1 lies 0.03 eV higher, so near that a negative U isn't shown. (0/−1) lies 0.35 eV above the valence-band top and 0.47 eV below the conduction-band bottom. (−1/−2) lies 0.62 eV above the valence-band top and 0.20 eV below the conduction-band bottom.", "Counting from the valence-band top, the study from r²SCAN's energies, in the same gap, has (+2/0) at 0.28 eV; (0/−1) at 0.51 eV; (−1/−2) at 0.74 eV.", "At a charge of 0, it has 1 P at 1.75 Å and 2 Ru at 2.29 to 2.42 Å, where Se had 1 P at 2.40 Å and 3 Ru at 2.44 Å (of which 1 Ru is now 2.69 Å away), and lies 0.3 Å off the site. At a charge of −1, with one unpaired electron and 69% of the atoms' spin on two Ru, it has 1 P at 1.67 Å and 3 Ru at 2.50 to 2.63 Å, where Se had 1 P at 2.40 Å and 3 Ru at 2.44 Å, and lies 0.4 Å off the site. At a charge of −2, it has 1 P at 1.62 Å and 1 Ru at 2.52 Å, where Se had 1 P at 2.40 Å and 3 Ru at 2.44 Å (of which 2 Ru are now 2.71 to 2.81 Å away), and lies 0.4 Å off the site. At a charge of +2, it has 1 P at 1.67 Å and 2 Ru at 2.28 to 2.36 Å, where Se had 1 P at 2.40 Å and 3 Ru at 2.44 Å (of which 1 Ru is now 2.79 Å away), and lies 0.3 Å off the site.", "That near the valence-band top, and at so high a charge, (+2/0) may not lie in the gap at all, given the error of the correction for the cell's size. That near the conduction-band bottom, and at so high a charge, (−1/−2) may not lie in the gap at all, given the error of the correction for the cell's size.", "The remaining notes are on the crystal's structure and ground state.", "The crystal lies 157 meV per atom above another structure of this formula, one from our own calculations in space group P2_1/c too but with its atoms arranged differently.", "In r²SCAN, a gap as narrow as this crystal's is often half the real one, or less."], "on_the_method": {"known_error": "This sort of defect wasn't checked systematically, but donors' levels deeper than 0.1 eV were 0.3 eV from measured ones on average, and anion vacancies' 0.5 eV."}}, "run_times": {"this_property": ["Our DFT code, r²SCAN single point (12 atoms, 48 k-points): 6 s on 4 vCPUs (Intel Xeon 6975P-C).", "Our DFT code, HSE06 single point with band energies (12 atoms, 80 k-points, bands at 3 k-points): 2.1 min on 16 vCPUs (AMD EPYC).", "Our DFT code, HSE06 single point (12 atoms, 80 k-points): 64 s on 16 vCPUs (AMD EPYC).", "Our DFT code, r²SCAN single point with band energies (12 atoms, 96 k-points, bands at 4 k-points): 13 s on 4 vCPUs (AMD EPYC).", "Our DFT code, r²SCAN DFPT Γ-point phonons, permittivity and Born charges with their ground state (12 atoms, 120 k-points, further k-points of its own for the field's response): 1.9 min on 16 vCPUs (AMD EPYC).", "pydefect, finite-size charge corrections, 22 runs: 2 to 3 s each on 4 vCPUs, summing to 57 s.", "Its runs, timed or not, include those on the perfect crystal, and the semilocal search for the defect's structures."]}}